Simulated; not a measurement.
{"formula": "WAl5", "space_group": "P6_322", "property": "plasma frequency and Fermi velocity", "method": {"name": "r²SCAN", "program": "The DFT code and BoltzTraP2 26.3.1", "known_error": "In our tests on 28 metals, its plasma frequencies missed the measured ones by 13% in the median and were mostly too high, most of all in the magnets Fe and FeSn, at 1.7 and 2.6 times the measured."}, "notes": ["BoltzTraP2 interpolated the bands from 120 irreducible k-points. The sums over the Fermi surface are at 300 K, without spin–orbit coupling. The plasma frequency is Drude's, unscreened. All electrons are taken to have one mean free path λ, which isn't calculated. Correlations that make electrons heavier are left out."], "values": {"plasma_frequency_eV": 4.07, "rms_fermi_velocity_1e5_m_per_s": 7.89, "resistivity_times_mean_free_path_1e-16_ohm_m2": 24.6, "lowest_plasma_frequency_eV": 3.87, "highest_plasma_frequency_eV": 4.17, "resistivity_times_mean_free_path_along_best_axis_1e-16_ohm_m2": 23.1, "resistivity_times_mean_free_path_along_worst_axis_1e-16_ohm_m2": 28.2}, "structure": {"cell": {"a": 4.869, "c": 8.831}, "sites": [["W", "2c", "1/3", "2/3", 0.25], ["Al", "2b", 0, 0, 0.25], ["Al", "2d", "1/3", "2/3", 0.75], ["Al", "6g", 0.6629, 0, 0]], "relaxed_in": "r²SCAN", "starting_structure": "a calculated one from the Materials Project"}, "ground_state": {"method": "r²SCAN", "program": "dft", "energy_above_hull_meV_per_atom": 0, "magnetic_order": "none"}, "notes_on_the_results": {"notes": ["The plasma frequency is 4.17 eV in the ab plane and 3.87 along c, with a root mean square of 4.07.", "The resistivity times λ is 23.1 × 10⁻¹⁶ Ω m² in the ab plane and 28.2 along c, with a harmonic mean of 24.6."]}, "run_times": {"this_property": ["r²SCAN single point with band energies (12 atoms, 320 k-points, bands at 56 k-points): 16 s on 4 vCPUs (Intel Xeon).", "r²SCAN single point with band energies, 2 runs (12 atoms, 320 k-points): 9 s (bands at 120 k-points) and 15 s (bands at 320 k-points) on 16 vCPUs (AMD EPYC).", "BoltzTraP2, band interpolation and Boltzmann transport, 2 runs (12 atoms, 4 bands): 8 s (56 irreducible k-points) and 9 s (120 irreducible k-points) on 4 vCPUs (AMD EPYC).", "Together these used 8.6 vCPU-minutes."]}}